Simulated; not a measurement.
{"formula": "GdTa3O9", "space_group": "Pnma", "property": "band gap", "method": {"name": "HSE06, without phonons or spin–orbit coupling, but for the values that name the coupling", "program": "dft", "known_error": "In our tests on 35 oxides of early transition metals to which it gave over 4 eV, HSE06's gap was always wider than the measured one, mostly an edge of absorption, by 1.0 eV on average."}, "notes": ["That is with the moments along c, and is only an estimate, since a magnet's band edges may be other states in the two methods.", "The remaining notes are on the crystal's structure and ground state.", "r²SCAN can choose the wrong magnetic order, or give one to a crystal that really has none."], "caution": "The crystal's structure or ground state is in some doubt; see the notes after the results.", "values": {"band_gap_eV": 4.32, "gap_type": "direct", "valence_top_at": "Γ", "conduction_bottom_at": "Γ", "least_direct_gap_eV": 4.32, "band_gap_with_spin_orbit_eV": 4.28}, "structure": {"cell": {"a": 6.453, "b": 7.604, "c": 12.496}, "sites": [["Gd", "4c", 0.0561, 0.25, 0.4686], ["Ta", "4a", 0, 0, 0], ["Ta", "8d", 0.204, 0.0024, 0.7133], ["O", "4c", 0.1649, 0.25, 0.6714], ["O", "4c", 0.2997, 0.25, 0.1947], ["O", "4c", 0.4296, 0.25, 0.4735], ["O", "8d", 0.015, 0.0432, 0.8429], ["O", "8d", 0.1047, 0.0333, 0.332], ["O", "8d", 0.207, 0.5298, 0.5376]], "relaxed_in": "r²SCAN", "starting_structure": "a calculated one from the Alexandria database"}, "ground_state": {"method": "r²SCAN", "program": "dft", "energy_above_hull_meV_per_atom": 10, "band_gap_eV": 3.28, "band_gap_with_spin_orbit_eV": 3.24, "magnetic_order": "antiferromagnetic", "kind_of_order_is_decided_in_this_method": false}, "notes_on_the_results": {"notes": ["The gap with spin–orbit coupling is HSE06's, less the 0.04 eV that the coupling takes from the gap in r²SCAN on this structure.", "The remaining notes are on the crystal's structure and ground state.", "The crystal lies 10 meV per atom above another structure of this formula, one from the Materials Project in space group P2_1/m.", "The magnetic order is undecided, since the lowest states are too close to rank with confidence."]}, "run_times": {"this_property": ["HSE06 single point with band energies (52 atoms, 12 k-points, bands at 6 k-points, spin-polarised): 2.9 min on 32 vCPUs (Intel Xeon)."]}}